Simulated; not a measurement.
{"conductor": "CuAl2 (θ phase)", "space_group": "I4/mcm (140)", "shape": "a free-standing wire along [001]", "atoms_in_the_bare_cut's_repeat": "Al7Cu4", "nominal_diameter_nm_at_r²SCAN's_lattice": 0.65, "series": ["The wires of CuAl2 (θ phase) along [001]"], "about": "The ballistic conductance counts the channels that are open along the current, with the atoms at rest. It's the most that this perfect periodic structure could pass, with ideal contacts, and isn't a resistivity: a real line conducts far less once it's longer than a mean free path, and roughness can scatter its surface's states most.", "method": "Plane-wave PAW DFT in VASP, in r²SCAN, PBEsol and RPBE, at 450 eV, with the datasets Al and Cu, about 11 Å of vacuum and no dipole correction. The structure is r²SCAN's, and in PBEsol and RPBE it's scaled evenly to that method's own bulk volume, without being relaxed again. The self-consistent run, which gives the work function, has a Gaussian smearing of 0.06 eV, and k-points that span 60 Å or more. In its fixed potential we took the bands and their slopes at 58 k-points in r²SCAN, on a mesh that is 5 times as fine near the Fermi level. Our own script then continued each level linearly across its cell of that mesh, found the chemical potential at 300 K, and averaged the number of open channels over the electrons' energies. The bulk's values are calculated likewise, along the same direction. The nominal diameter and cross-section are those of a cylinder that holds the conductor's atoms at the bulk's mean volume for an atom. The excess energy is at 0 K, over as much of the bulk crystal as its atoms make, with the rest as Cu metal. That is a lower bound, as the conductor may form a richer compound before it can stand beside that element. 1 fΩ m² is 10⁻¹⁵ Ω m², and one quantum is 77.5 µS.", "structure_found_by": "Of the round cuts of about this diameter through the crystal, we took the one that breaks the fewest bonds for its girth and keeps near the formula, by a count of bonds and not by DFT. It keeps r²SCAN's bulk lattice along its axis, in the shortest repeat. PBEsol relaxed all its atoms, both as cut and from a shaken start with no symmetry. The shaken one ended no lower, to within 5 meV, so r²SCAN then relaxed the other. Longer repeats and other packings weren't searched, so it needn't be the lowest form, and a real wire might reconstruct or break up. r²SCAN's relaxation has 0.1 eV of smearing, and k-points that span 40 Å or more. With those it also tried a start with parallel moments and one with mixed signs. No moment of 0.1 μB stayed that lowers the cell by 3 meV, so the final runs start with no spin. r²SCAN was also searched again with its final run's settings, from parallel and mixed moments, and the lowest settled state is taken if it's over 3 meV lower, in that method alone and with no further relaxation.", "tests": "Our sums gave free electrons' exact conductance within 1% in one, two and three dimensions, but they can miscount at a node or a small gap, usually upwards, unless the mesh there is very fine. Several metals' bulk conductances are within about 1% of those that a second code, our DFT code, gave by another method, and CoSi's and CuAl2's within 3%. A finer mesh moved most tested bulks' by at most about 1%. In six wires, of Cu, Ru, Mo, NiAl, CoSi and NbAs, a cutoff of 600 eV, 5 Å more vacuum or denser k-points in the self-consistent run moved r²SCAN's conductance by at most 1.3%, its excess energy by 0.2% and its work function by 0.09 eV (2%). Two other settings matter more. ", "lab_check": "The conductance hasn't been checked against measurements. The work functions missed our check, on 24 clean faces of ten elements, in films of 1.5 nm or more, against Derry, Kern and Worth's recommended values (as arXiv:1902.07811 quotes them). On average r²SCAN's were 0.28 eV (5.9%) off, PBEsol's 0.20 eV (4.2%) and RPBE's 0.41 eV (8.7%), mostly too low, where our mark was 5%. Their changes between faces were 38 to 43% off, against a mark of 35%, though about 89% had the right sign.", "doubts": ["Some of these results are doubtful; see the notes after them."], "results": {"r²SCAN": {"ballistic_conductance_along": {"[001]": {"in_quanta_of_2e2_over_h": 2.63, "per_area_of_the_cross_section_per_fOhm_m2": 0.618, "the_bulk's_per_fOhm_m2": 1.11, "over_the_bulk's": 0.554, "quanta_with_the_chemical_potential_shifted_by_eV": {"-0.2": 2.96, "-0.1": 2.98, "+0.1": 2.0, "+0.2": 0.948}, "conductivity_over_the_bulk's_if_all_states_had_one_lifetime": 0.395}}, "density_of_states_at_the_chemical_potential_per_eV_and_atom_of_the_conductor": 0.387, "the_bulk's_density_of_states": 0.309, "work_function_eV": 4.05, "excess_energy_eV_per_atom": 0.814, "excess_energy_per_nominal_surface_J_m2": 1.47}, "PBEsol": {"lengths_scaled_by": 1.0025, "ballistic_conductance_along": {"[001]": {"in_quanta_of_2e2_over_h": 2.76, "per_area_of_the_cross_section_per_fOhm_m2": 0.646, "the_bulk's_per_fOhm_m2": 1.14, "over_the_bulk's": 0.565, "quanta_with_the_chemical_potential_shifted_by_eV": {"-0.2": 2.96, "-0.1": 2.99, "+0.1": 2.31, "+0.2": 0.448}, "conductivity_over_the_bulk's_if_all_states_had_one_lifetime": 0.368}}, "density_of_states_at_the_chemical_potential_per_eV_and_atom_of_the_conductor": 0.401, "the_bulk's_density_of_states": 0.327, "work_function_eV": 4.04, "excess_energy_eV_per_atom": 0.859, "excess_energy_per_nominal_surface_J_m2": 1.54}, "RPBE": {"lengths_scaled_by": 1.0202, "ballistic_conductance_along": {"[001]": {"in_quanta_of_2e2_over_h": 2.57, "per_area_of_the_cross_section_per_fOhm_m2": 0.58, "the_bulk's_per_fOhm_m2": 1.13, "over_the_bulk's": 0.514, "quanta_with_the_chemical_potential_shifted_by_eV": {"-0.2": 2.81, "-0.1": 2.98, "+0.1": 2.11, "+0.2": 0.773}, "conductivity_over_the_bulk's_if_all_states_had_one_lifetime": 0.359}}, "density_of_states_at_the_chemical_potential_per_eV_and_atom_of_the_conductor": 0.4, "the_bulk's_density_of_states": 0.335, "work_function_eV": 3.95, "excess_energy_eV_per_atom": 0.664, "excess_energy_per_nominal_surface_J_m2": 1.15}}, "agreement_on_the_conductance_per_area": {"[001]": {"range_across_methods_as_percent_of_their_mean": 11, "it_is": "below the bulk's in every method"}}, "inside_the_wire": {"about": "In r²SCAN. The shares of the conductance along [001] weigh each state by its projections on the atoms' spheres, which favour d orbitals.", "a_bond_joins_atoms_of_the_ideal_cut_within_A": 3.06, "percent_of_the_bulk's_bonds_lost": 37, "mean_change_in_a_bond's_length_percent": -2.4, "widest_distance_across_between_nuclei_A": 5.8, "percent_of_atoms_that_lost_a_bond": 100, "percent_of_the_conductance_on_those": 100}, "structure_in_r²SCAN": {"repeat_A": [[4.7938, 0.0, 0.0]], "currents'_directions": {"[001]": [1.0, 0.0, 0.0]}, "atoms_A": [["Al", 0.0, 5.054, 7.982], ["Al", 2.397, 2.973, 7.895], ["Cu", 1.224, 4.294, 6.011], ["Cu", 3.57, 4.294, 6.011], ["Al", 2.397, 6.531, 5.971], ["Al", 2.397, 5.839, 8.523], ["Cu", 3.58, 4.133, 9.841], ["Cu", 1.214, 4.133, 9.841], ["Al", 0.0, 2.354, 6.715], ["Al", 0.0, 2.171, 9.262], ["Al", 0.0, 6.349, 5.303]]}, "notes_on_the_results": {"doubts": ["An atom moved by 0.8 Å from the ideal cut, so this has partly rebuilt itself, and may no longer have the named faces or the crystal's packing."]}, "run_times": ["r²SCAN relaxation of a bulk crystal, in VASP, 3 runs (1 to 6 atoms): 18 to 274 s each on 16 vCPUs (AMD EPYC).", "r²SCAN bands of a bulk crystal, in VASP (6 atoms): 454 s on 32 vCPUs (AMD EPYC).", "PBEsol relaxation of a bulk crystal, in VASP, 4 runs (1 to 6 atoms): 5 to 126 s each on 16 vCPUs (AMD EPYC).", "PBEsol bands of a bulk crystal, in VASP (6 atoms): 163 s on 32 vCPUs (AMD EPYC).", "RPBE relaxation of a bulk crystal, in VASP, 4 runs (1 to 6 atoms): 6 to 134 s each on 16 vCPUs (AMD EPYC).", "RPBE bands of a bulk crystal, in VASP (6 atoms): 176 s on 32 vCPUs (Intel Xeon).", "PBEsol relaxation of a wire, in VASP, 2 runs (11 atoms): 320 to 332 s each on 32 vCPUs (AMD EPYC).", "r²SCAN relaxation of a wire, in VASP (11 atoms): 368 s on 32 vCPUs (AMD EPYC).", "r²SCAN single point of a wire, in VASP, 4 runs (11 atoms): 160 to 286 s each on 32 vCPUs (AMD EPYC, Intel Xeon).", "r²SCAN bands of a wire, in VASP (11 atoms): 962 s on 32 vCPUs (Intel Xeon).", "r²SCAN single point of a bulk crystal, in VASP, 2 runs (1 to 6 atoms): 20 to 137 s each on 16 vCPUs (AMD EPYC).", "PBEsol bands of a wire, in VASP (11 atoms): 165 s on 32 vCPUs (AMD EPYC).", "PBEsol single point of a bulk crystal, in VASP, 2 runs (1 to 6 atoms): 9 to 90 s each on 16 vCPUs (AMD EPYC).", "RPBE bands of a wire, in VASP (11 atoms): 333 s on 32 vCPUs (AMD EPYC).", "RPBE single point of a bulk crystal, in VASP, 2 runs (1 to 6 atoms): 11 to 90 s each on 16 vCPUs (AMD EPYC, Intel Xeon)."]}